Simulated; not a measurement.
{"formula": "MgZr2Ir2", "space_group": "Immm", "property": "orbital make-up of the electronic states", "method": {"name": "r²SCAN, with Löwdin's projections of the states", "program": "our DFT code", "known_error": "In our tests on 61 crystals, our DFT code and VASP agreed within 0.05 eV on a centre and 1 point on a share nine times in ten, but another choice of orbitals often changes a share by 10 to 60% of itself, and typically moves a centre by 0.1 eV, or by 0.3 for an early metal's d and 0.7 for a metal's p."}, "notes": ["Our DFT code projects the states on free atoms' orbitals, made orthogonal by Löwdin's method, and our own script averages over energy, so counts and shares are approximate.", "A shell's centre is the mean energy of the middle 80% of its filled states, over all its element's atoms, and its marks are the means around their 10% and 90% points. Its count includes its share of the bonds, so a formally empty shell has one too.", "Energies are from the Fermi level, and states are counted down to −12 eV, or −17 for Zr 4d. A shell may have gaps between its marks, so its centre is a mean and needn't be a level. Weight in a distant band can pull a mark far out, and the centre too.", "Densities of states are of both spins, and are converged to about 5%, except beside narrow peaks and in dips. Those at the Fermi level are averaged over about 0.1 eV, so beside a steep edge they take in its tail.", "The rest of the states lies in shells that aren't named, such as most elements' outer s, or in no orbital, as between the atoms. Most metals' empty p shells aren't projected on, so their neighbours' counts and shares take in part of that weight.", "These states are calculated without spin–orbit coupling, which would split Ir 5d."], "structure": {"cell": {"a": 4.343, "b": 5.677, "c": 7.526}, "sites": [["Mg", "2a", 0, 0, 0], ["Zr", "4j", 0.5, 0, 0.3001], ["Ir", "4h", 0, 0.2338, 0.5]], "relaxed_in": "r²SCAN", "starting_structure": "a calculated one from the Alexandria database"}, "values": {"filled_shells": {"Zr 4d": {"electrons_per_atom": 3.1, "centre_eV": -2.58, "lower_mark_eV": -4.7, "upper_mark_eV": -0.3}, "Ir 5d": {"electrons_per_atom": 8.1, "centre_eV": -3.07, "lower_mark_eV": -4.5, "upper_mark_eV": -1.4}}, "states_at_the_fermi_level_per_eV_per_atom": 0.72, "mean_states_per_eV_per_atom_in_ranges_from_the_fermi_level": {"−1.5 to 0 eV": 0.62, "−0.3 to 0 eV": 0.67, "0 to 0.3 eV": 0.75, "0 to 1.5 eV": 0.68}, "shares_at_the_fermi_level_percent": {"Zr 4d": 58, "Ir 5d": 18, "the rest": 23}, "states_at_the_fermi_level_per_eV_per_atom_of_its_element": {"Zr 4d": 1.05, "Ir 5d": 0.33}}, "ground_state": {"method": "r²SCAN", "program": "our DFT code", "energy_above_hull_meV_per_atom": 50, "magnetic_order": "none"}, "notes_on_the_results": {"notes": ["Within 1.5 eV of the Fermi level the density of states, per eV and atom and averaged over about 0.1 eV, is highest (1.13) at +1.05 eV. Within 1.5 eV of the Fermi level it is lowest (0.38) at +0.50 eV."]}, "run_times": {"this_property": ["Our DFT code, r²SCAN single point with density of states (5 atoms, 10×10×10 k-mesh, 19×19×19 k-mesh for the density of states): 31 s on 16 vCPUs (Intel Xeon)."]}}